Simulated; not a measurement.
{"formula": "BaPt2Al3", "space_group": "C2/m", "property": "electric field gradients and quadrupole couplings", "method": {"name": "r²SCAN", "program": "dft", "known_error": "These runs use's own PAW data, which differ from the ground state's."}, "notes": ["The gradients are for atoms at rest. Vzz is the tensor's principal value of largest size. A coupling is the size of eQVzz/h, for the isotope's tabulated quadrupole moment Q (Stone, IAEA, INDC(NDS)-0833, 2021). A site's number counts its element's sites in the structure's order.", "Spin–orbit coupling is left out, which can move the gradients at and beside Pt. In our tests it moved some heavy elements' by next to nothing, and Bi's in Bi₂Se₃ by over half."], "caution": "The crystal's structure or ground state is in some doubt; see the notes after the results.", "structure": {"cell": {"a": 17.492, "b": 4.261, "c": 10.363, "beta": 98.02}, "sites": [["Ba", "2a", 0, 0, 0], ["Ba", "4i", 0.1429, 0, 0.7206], ["Pt", "4i", 0.1967, 0, 0.1469], ["Pt", "4i", 0.3547, 0, 0.5343], ["Pt", "4i", 0.5038, 0, 0.262], ["Al", "2d", 0, 0.5, 0.5], ["Al", "4i", 0.0681, 0, 0.3478], ["Al", "4i", 0.2227, 0, 0.4056], ["Al", "4i", 0.2981, 0, -0.0036], ["Al", "4i", 0.3571, 0, 0.7751]], "relaxed_in": "r²SCAN", "starting_structure": "a guess, made by putting other elements into a known structure and scaling its cell"}, "values": {"sites": {"Ba1": {"Vzz_1e21_V_per_m2": -14.6, "asymmetry": 0.12, "isotope": "137Ba", "quadrupole_coupling_size_MHz": 83.1, "highest_NQR_line_MHz": 41.7}, "Ba2": {"Vzz_1e21_V_per_m2": 7.81, "asymmetry": 0.12, "isotope": "137Ba", "quadrupole_coupling_size_MHz": 44.6, "highest_NQR_line_MHz": 22.3}, "Pt1": {"Vzz_1e21_V_per_m2": 13.3, "asymmetry": 0.77, "Vzz_axis": "at 76° to its shortest bond (to Al)"}, "Pt2": {"Vzz_1e21_V_per_m2": 13.4, "asymmetry": 0.08, "Vzz_axis": "at 17° to its shortest bond (to Al)"}, "Pt3": {"Vzz_1e21_V_per_m2": 10.4, "asymmetry": 0.0, "Vzz_axis": "at 48° to its shortest bond (to Al)"}, "Al1": {"Vzz_1e21_V_per_m2": 4.7, "asymmetry": 0.17, "isotope": "27Al", "quadrupole_coupling_size_MHz": 16.6, "highest_NQR_line_MHz": 4.96}, "Al2": {"Vzz_1e21_V_per_m2": 4.06, "asymmetry": 0.13, "isotope": "27Al", "quadrupole_coupling_size_MHz": 14.4, "highest_NQR_line_MHz": 4.3}, "Al3": {"Vzz_1e21_V_per_m2": -1.88, "asymmetry": 0.32, "isotope": "27Al", "quadrupole_coupling_size_MHz": 6.67, "highest_NQR_line_MHz": 1.96}, "Al4": {"Vzz_1e21_V_per_m2": 4.24, "asymmetry": 0.23, "isotope": "27Al", "quadrupole_coupling_size_MHz": 15.0, "highest_NQR_line_MHz": 4.46}, "Al5": {"Vzz_1e21_V_per_m2": 2.28, "asymmetry": 0.04, "isotope": "27Al", "quadrupole_coupling_size_MHz": 8.07, "highest_NQR_line_MHz": 2.42}}}, "ground_state": {"method": "r²SCAN", "program": "dft", "energy_above_hull_meV_per_atom": 60, "magnetic_order": "none"}, "notes_on_the_results": {"notes": ["By Löwdin's projections in the DFT code, Pt1's d orbitals hold 9.05 electrons, and dxy + dx²−y² − (dxz + dyz)/2 − dz² is −0.13, with z along the axis of Vzz; Pt2's d orbitals hold 9.06 electrons, and dxy + dx²−y² − (dxz + dyz)/2 − dz² is −0.06, with z along the axis of Vzz; Pt3's d orbitals hold 9.10 electrons, and dxy + dx²−y² − (dxz + dyz)/2 − dz² is +0.01, with z along the axis of Vzz. These counts move charge from anions to cations, so they compare only between sites with like neighbours, and to about 0.03 electron. A positive imbalance makes Vzz more positive, but uneven p orbitals, which aren't counted, often outweigh it.", "The gradient at Pt1, Pt2 and Pt3 is what is left of large parts that cancel.", "At Ba1, Ba2, Al1, Al2, Al3, Al4 and Al5, a coarser mesh of k-points may change the gradient by up to a quarter, or by 0.04 × 10²¹ V/m² where it is small.", "We haven't compared a gradient at Pt1, Pt2 and Pt3 with measurement, so the known error doesn't cover it.", "The remaining notes are on the crystal's structure and ground state.", "The crystal's relaxation moved far from the starting structure.", "Another structure of this formula, one from Alexandria in space group Cmcm, lies 60 meV per atom below the crystal."]}, "run_times": {"this_property": ["r²SCAN single point with electric field gradients (18 atoms, 540 k-points): 88 s on 16 vCPUs (Intel Xeon).", "r²SCAN single point with electric field gradients on a coarser k-mesh as a check (18 atoms, 240 k-points): 73 s on 4 vCPUs (Intel Xeon).", "r²SCAN single point (18 atoms, 240 k-points): 38 s on 16 vCPUs (Intel Xeon).", "Together these used 38 vCPU-minutes."]}}